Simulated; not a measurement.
{"material": "NbIr on Si(001)", "family": "metallic compounds on silicon and germanium", "design": {"semiconductor": "Si", "face": "(001)", "contact": "NbIr"}, "name": "NbIr on Si(001)", "semiconductor": "Si", "semiconductor_face": "(001)", "contact": "NbIr", "contact_structure": "relaxed from COD 2310164", "contact_space_group": "P4/mmm", "spin": "none, so any magnetic order is left out", "terminating_element": null, "segregated_element": null, "method": "Periodic cells of alternating semiconductor and contact, each with two interfaces and its own orientation of the contact, which takes the strain. The learned potential PET-MAD chose each cell's endings and arrangement. Our DFT code then relaxed all but the semiconductor's middle in r²SCAN (PAW, 480 eV). A barrier joins r²SCAN's Fermi level to the bulk's HSE06 band edges through the electrostatic potential in that middle, with spin–orbit coupling in the valence edge. It and the interface energy are means of the cell's two interfaces. The interface energy is against the bulk semiconductor and the strained contact, whose strain energy is the learned potential's, at the chemical potentials given, and against the pure element for any added atoms. A relaxation has settled once its forces are under 0.12 eV/Å and the next step promises under 0.03 eV, or once they are under 0.35 eV/Å and two steps have gained under 0.03 eV.", "check_against_measurements": {"summary": "This method failed its comparison with measurements on such contacts. Against published barriers of 12 compound contacts on Si and Ge, half of them sputtered nitrides and most with one reading, it was 0.30 eV off (root mean square). The difference between two contacts was 0.36 eV off, which is worse than the 0.26 eV of predicting none, and had the right sign in only 7 of 18 pairs that differ by 0.2 eV or more. Three of the nitrides, including the worst miss, had an amorphous layer at the interface, which the calculation lacks, but it fails without them too. SiGe and interface energies are unchecked. So these values are this method's, and aren't known to be a real contact's.", "properties": {}}, "notes": ["every interface is clean and at 0 K; the search lets the outer 3 to 4 Å of each crystal mix, which for a reactive metal can take up most or all of the contact, as that may be only 11 Å thick", "the search is short and can miss the lowest arrangement, and the barriers have no image lowering or band bending", "the k-mesh is shifted to leave out the zone's centre, so states at a band's very edge aren't sampled; a negative barrier means that the Fermi level lies in the band, and its size is rough", "VASP supplied the band edges' small steps from the k-mesh to the true extrema, and the spin–orbit shift"], "caution": "Some of these results are doubtful; see the notes after them.", "electron_barrier_eV": 0.49, "hole_barrier_eV": 0.62, "hse06_band_gap_eV": 1.12, "interface_energy_J_per_m2": 0.21, "values_are": "means over the cells", "cells_without_a_result": 0, "barrier_standard_error_eV": 0.14, "barrier_standard_error_is": "from the difference between a cell's two interfaces", "chemical_potentials_against_the_elements_eV": {"Si": 0.0, "Nb": -0.59, "Ir": -0.59}, "cells": [{"contact_face": "(110)", "contact_strains_percent": [-0.7, -4.9], "area_angstrom2": 59.2, "formula": "Ir32Nb20Si72", "electron_barrier_eV": 0.38, "hole_barrier_eV": 0.74, "interface_energy_J_per_m2": 0.14, "rough_electron_barriers_at_the_semiconductors_upper_and_lower_faces_from_the_field_in_its_middle_eV": [-0.05, 0.8], "depth_of_the_deepest_atom_whose_bonding_differs_from_the_bulks_angstrom": 6.8, "k_mesh": [4, 4, 1], "largest_force_eV_per_angstrom": 0.101, "relaxation_settled": true, "thickest_mixed_layer_angstrom": 2.4, "contact_atoms": 52, "contact_atoms_over_3.6_angstrom_from_the_semiconductors": 24, "structure_from_the_learned_potential": {"lattice_angstrom": [[7.693, 0.0, 0.0], [0.0, 7.693, 0.0], [-1.844, 1.034, 35.97]], "species": ["Nb", "Ir", "Ir", "Ir", "Ir", "Nb", "Nb", "Nb", "Si", "Si", "Ir", "Ir", "Si", "Si", "Si", "Ir", "Ir", "Si", "Ir", "Ir", "Si", "Si", "Si", "Si", "Si", "Si", "Si", "Si", "Si", "Si", "Si", "Si", "Si", "Si", "Si", "Si", "Si", "Si", "Si", "Si", "Si", "Si", "Si", "Si", "Si", "Si", "Si", "Si", "Si", "Si", "Si", "Si", "Si", "Si", "Si", "Si", "Si", "Si", "Si", "Si", "Si", "Si", "Si", "Si", "Si", "Si", "Si", "Si", "Si", "Si", "Si", "Si", "Si", "Si", "Si", "Si", "Si", "Si", "Si", "Si", "Si", "Si", "Ir", "Ir", "Si", "Ir", "Ir", "Ir", "Ir", "Si", "Si", "Si", "Nb", "Nb", "Ir", "Ir", "Ir", "Ir", "Nb", "Nb", "Nb", "Nb", "Nb", "Nb", "Ir", "Ir", "Ir", "Ir", "Nb", "Nb", "Nb", "Nb", "Ir", "Ir", "Ir", "Ir", "Nb", "Nb", "Nb", "Nb", "Ir", "Ir", "Ir", "Ir"], "cartesian_positions_angstrom": [[5.763, 4.29, -15.427], [4.132, 6.559, -15.36], [7.398, 6.556, -15.364], [0.306, 2.812, -15.315], [3.53, 2.81, -15.314], [1.918, 5.13, -15.219], [1.914, 0.626, -15.049], [5.765, 1.103, -14.963], [5.766, 6.269, -13.638], [1.922, 3.117, -13.45], [7.63, 4.668, -13.226], [3.897, 4.666, -13.224], [5.766, 2.998, -13.188], [3.134, 7.087, -13.081], [0.706, 7.087, -13.079], [3.789, 1.744, -12.656], [0.054, 1.744, -12.658], [5.766, 0.467, -12.216], [1.915, 5.699, -11.293], [5.76, 5.763, -11.22], [0.015, 4.046, -10.967], [3.833, 4.053, -10.961], [3.807, 1.635, -10.224], [0.034, 1.629, -10.224], [3.819, 6.786, -10.147], [0.031, 6.784, -10.146], [5.769, 1.898, -8.891], [1.947, 5.794, -8.866], [1.92, 1.896, -8.828], [5.804, 5.814, -8.817], [5.776, 3.839, -7.532], [1.931, 3.849, -7.521], [5.764, 0.034, -7.46], [1.919, 0.007, -7.454], [3.855, 3.849, -6.141], [3.844, -0.002, -6.107], [0.003, 3.849, -6.142], [-0.006, -0.001, -6.108], [3.846, 5.77, -4.76], [3.846, 1.923, -4.76], [0.0, 5.77, -4.76], [0.0, 1.923, -4.76], [5.77, 1.923, -3.4], [5.77, 5.77, -3.4], [1.923, 1.923, -3.4], [1.923, 5.77, -3.4], [5.77, 3.846, -2.04], [5.77, 7.693, -2.04], [1.923, 3.846, -2.04], [1.923, 7.693, -2.04], [0.0, 0.0, -0.68], [0.0, 3.846, -0.68], [3.846, 0.0, -0.68], [3.846, 3.846, -0.68], [0.0, 1.923, 0.68], [0.0, 5.77, 0.68], [3.846, 1.923, 0.68], [3.846, 5.77, 0.68], [1.923, 5.77, 2.04], [1.923, 1.923, 2.04], [5.77, 5.77, 2.04], [5.77, 1.923, 2.04], [1.923, 7.693, 3.4], [1.923, 3.846, 3.4], [5.77, 7.693, 3.4], [5.77, 3.846, 3.4], [3.846, 3.846, 4.76], [3.846, 0.0, 4.76], [0.0, 3.846, 4.76], [0.0, 0.0, 4.76], [5.936, 2.946, 6.648], [3.806, 5.729, 6.188], [3.822, 1.871, 6.163], [7.378, 5.768, 6.121], [8.024, 1.916, 6.108], [1.716, 6.785, 6.835], [5.551, 6.316, 7.663], [5.379, 0.939, 7.928], [2.333, 4.728, 8.015], [2.158, 2.428, 7.724], [5.983, 3.796, 8.791], [1.536, -0.062, 9.017], [-0.127, 1.868, 8.523], [0.138, 5.578, 8.58], [6.87, -0.055, 9.981], [5.409, 5.737, 10.048], [5.302, 1.82, 10.134], [2.437, 5.676, 10.188], [2.307, 1.889, 10.1], [3.877, 3.766, 10.351], [0.448, 3.73, 10.215], [3.837, -0.074, 10.467], [0.102, 6.031, 11.836], [0.069, 1.5, 11.901], [6.261, 3.776, 12.062], [5.497, -0.088, 12.245], [1.728, 3.77, 12.211], [2.288, -0.066, 12.28], [3.962, 5.384, 12.411], [3.909, 2.142, 12.43], [3.91, -0.09, 14.483], [3.93, 3.774, 14.481], [0.07, -0.081, 14.2], [0.06, 3.767, 14.278], [5.906, 1.856, 14.276], [5.913, 5.679, 14.275], [1.925, 1.858, 14.316], [1.942, 5.679, 14.291], [3.92, 5.556, 16.438], [3.917, 2.001, 16.432], [0.076, 5.873, 16.427], [0.073, 1.676, 16.482], [5.772, -0.063, 16.438], [6.014, 3.767, 16.44], [2.065, -0.067, 16.455], [1.827, 3.769, 16.444], [3.919, 3.66, 18.533], [3.92, 0.024, 18.446], [0.076, 3.831, 18.551], [0.073, -0.032, 18.6], [5.838, 5.698, 18.546], [5.884, 1.867, 18.653], [2.0, 5.697, 18.554], [1.954, 1.867, 18.658]]}, "structure_relaxed_in_r2scan": {"lattice_angstrom": [[7.693, 0.0, 0.0], [0.0, 7.693, 0.0], [-1.777, 1.072, 35.873]], "species": ["Nb", "Ir", "Ir", "Ir", "Ir", "Nb", "Nb", "Nb", "Si", "Si", "Ir", "Ir", "Si", "Si", "Si", "Ir", "Ir", "Si", "Ir", "Ir", "Si", "Si", "Si", "Si", "Si", "Si", "Si", "Si", "Si", "Si", "Si", "Si", "Si", "Si", "Si", "Si", "Si", "Si", "Si", "Si", "Si", "Si", "Si", "Si", "Si", "Si", "Si", "Si", "Si", "Si", "Si", "Si", "Si", "Si", "Si", "Si", "Si", "Si", "Si", "Si", "Si", "Si", "Si", "Si", "Si", "Si", "Si", "Si", "Si", "Si", "Si", "Si", "Si", "Si", "Si", "Si", "Si", "Si", "Si", "Si", "Si", "Si", "Ir", "Ir", "Si", "Ir", "Ir", "Ir", "Ir", "Si", "Si", "Si", "Nb", "Nb", "Ir", "Ir", "Ir", "Ir", "Nb", "Nb", "Nb", "Nb", "Nb", "Nb", "Ir", "Ir", "Ir", "Ir", "Nb", "Nb", "Nb", "Nb", "Ir", "Ir", "Ir", "Ir", "Nb", "Nb", "Nb", "Nb", "Ir", "Ir", "Ir", "Ir"], "cartesian_positions_angstrom": [[5.772, 4.556, -15.542], [3.912, 6.598, -15.335], [7.632, 6.599, -15.335], [0.064, 2.798, -15.281], [3.795, 2.797, -15.276], [1.924, 4.876, -15.316], [1.924, 0.802, -14.925], [5.768, 0.898, -14.957], [5.77, 6.286, -13.679], [1.925, 3.109, -13.404], [7.625, 4.665, -13.23], [3.91, 4.666, -13.226], [5.768, 3.045, -13.333], [3.134, 7.124, -13.053], [0.712, 7.128, -13.055], [3.848, 1.752, -12.655], [-0.0, 1.756, -12.657], [5.771, 0.441, -12.179], [1.921, 5.72, -11.307], [5.769, 5.798, -11.241], [-0.003, 4.048, -10.972], [3.845, 4.05, -10.968], [3.822, 1.621, -10.218], [0.025, 1.62, -10.218], [3.813, 6.798, -10.153], [0.032, 6.797, -10.153], [5.77, 1.917, -8.872], [1.919, 5.809, -8.864], [1.923, 1.925, -8.845], [5.77, 5.811, -8.82], [5.772, 3.852, -7.52], [1.921, 3.866, -7.524], [5.772, 0.034, -7.468], [1.922, 0.03, -7.474], [3.845, 3.85, -6.149], [3.845, -0.001, -6.118], [0.001, 3.85, -6.144], [0.001, -0.001, -6.114], [3.846, 5.77, -4.76], [3.846, 1.923, -4.76], [0.0, 5.77, -4.76], [0.0, 1.923, -4.76], [5.77, 1.923, -3.4], [5.77, 5.77, -3.4], [1.923, 1.923, -3.4], [1.923, 5.77, -3.4], [5.77, 3.846, -2.04], [5.77, 7.693, -2.04], [1.923, 3.846, -2.04], [1.923, 7.693, -2.04], [0.0, 0.0, -0.68], [0.0, 3.846, -0.68], [3.846, 0.0, -0.68], [3.846, 3.846, -0.68], [0.0, 1.923, 0.68], [0.0, 5.77, 0.68], [3.846, 1.923, 0.68], [3.846, 5.77, 0.68], [1.923, 5.77, 2.04], [1.923, 1.923, 2.04], [5.77, 5.77, 2.04], [5.77, 1.923, 2.04], [1.923, 7.693, 3.4], [1.923, 3.846, 3.4], [5.77, 7.693, 3.4], [5.77, 3.846, 3.4], [3.846, 3.846, 4.76], [3.846, 0.0, 4.76], [0.0, 3.846, 4.76], [0.0, 0.0, 4.76], [6.112, 3.033, 6.7], [3.763, 5.756, 6.166], [3.96, 1.914, 6.17], [7.368, 5.74, 6.146], [8.193, 1.862, 6.104], [1.679, 6.982, 6.797], [5.537, 6.295, 7.634], [5.449, 0.921, 7.922], [2.352, 4.793, 7.966], [2.259, 2.462, 7.722], [6.143, 3.836, 8.877], [1.647, -0.011, 9.023], [-0.076, 1.847, 8.478], [0.216, 5.656, 8.555], [6.978, -0.033, 10.048], [5.448, 5.807, 9.982], [5.366, 1.868, 10.087], [2.504, 5.731, 10.136], [2.359, 1.968, 10.069], [3.969, 3.821, 10.414], [0.649, 3.805, 10.237], [3.898, -0.013, 10.525], [0.169, 5.964, 11.883], [0.141, 1.669, 11.927], [6.154, 3.835, 12.023], [5.717, -0.035, 12.254], [2.002, 3.823, 12.221], [2.239, -0.012, 12.274], [4.042, 5.572, 12.42], [3.993, 2.055, 12.44], [3.974, -0.034, 14.429], [4.014, 3.828, 14.44], [0.147, -0.01, 14.174], [0.124, 3.811, 14.194], [5.97, 1.902, 14.257], [5.989, 5.747, 14.27], [1.994, 1.919, 14.281], [2.002, 5.734, 14.257], [3.988, 5.714, 16.372], [3.989, 1.96, 16.413], [0.154, 5.82, 16.371], [0.144, 1.835, 16.47], [5.922, -0.008, 16.381], [6.01, 3.826, 16.395], [2.057, -0.011, 16.392], [1.976, 3.828, 16.392], [3.995, 3.749, 18.446], [3.999, 0.055, 18.442], [0.151, 3.785, 18.571], [0.143, 0.043, 18.542], [5.954, 5.746, 18.459], [5.932, 1.921, 18.607], [2.035, 5.745, 18.467], [2.06, 1.915, 18.609]]}}, {"contact_face": "(100)", "contact_strains_percent": [0.9, -0.7], "area_angstrom2": 88.8, "formula": "Ir42Nb33Si119", "electron_barrier_eV": 0.53, "hole_barrier_eV": 0.59, "interface_energy_J_per_m2": 0.24, "k_mesh": [4, 2, 1], "largest_force_eV_per_angstrom": 0.062, "relaxation_settled": true, "thickest_mixed_layer_angstrom": 2.6, "contact_atoms": 75, "contact_atoms_over_3.6_angstrom_from_the_semiconductors": 36, "structure_from_the_learned_potential": {"lattice_angstrom": [[7.693, 0.0, 0.0], [0.0, 11.539, 0.0], [-3.792, -1.745, 39.423]], "species": ["Ir", "Ir", "Ir", "Ir", "Ir", "Ir", "Ir", "Ir", "Nb", "Nb", "Nb", "Nb", "Nb", "Nb", "Si", "Nb", "Nb", "Ir", "Ir", "Ir", "Ir", "Si", "Si", "Si", "Si", "Ir", "Ir", "Si", "Ir", "Ir", "Ir", "Ir", "Si", "Si", "Si", "Si", "Si", "Si", "Si", "Si", "Si", "Si", "Si", "Si", "Si", "Si", "Si", "Si", "Si", "Si", "Si", "Si", "Si", "Si", "Si", "Si", "Si", "Si", "Si", "Si", "Si", "Si", "Si", "Si", "Si", "Si", "Si", "Si", "Si", "Si", "Si", "Si", "Si", "Si", "Si", "Si", "Si", "Si", "Si", "Si", "Si", "Si", "Si", "Si", "Si", "Si", "Si", "Si", "Si", "Si", "Si", "Si", "Si", "Si", "Si", "Si", "Si", "Si", "Si", "Si", "Si", "Si", "Si", "Si", "Si", "Si", "Si", "Si", "Si", "Si", "Si", "Si", "Si", "Si", "Si", "Si", "Si", "Si", "Si", "Si", "Si", "Si", "Si", "Si", "Si", "Si", "Si", "Si", "Si", "Si", "Si", "Si", "Si", "Si", "Si", "Si", "Si", "Si", "Si", "Ir", "Nb", "Si", "Ir", "Si", "Si", "Si", "Ir", "Ir", "Ir", "Ir", "Ir", "Ir", "Si", "Si", "Nb", "Nb", "Nb", "Nb", "Nb", "Nb", "Nb", "Nb", "Ir", "Ir", "Ir", "Ir", "Ir", "Ir", "Ir", "Ir", "Nb", "Nb", "Nb", "Nb", "Nb", "Nb", "Nb", "Nb", "Ir", "Ir", "Ir", "Ir", "Ir", "Ir", "Ir", "Ir", "Nb", "Nb", "Nb", "Nb", "Nb", "Nb", "Nb", "Nb"], "cartesian_positions_angstrom": [[0.044, 9.637, -17.384], [7.616, 0.942, -17.176], [7.679, 6.773, -17.149], [7.547, 3.85, -17.001], [4.045, 0.946, -16.999], [4.003, 6.762, -16.987], [4.159, 3.855, -16.946], [3.831, 9.637, -16.934], [1.951, 2.278, -16.006], [1.953, 5.414, -15.983], [6.043, 10.938, -15.694], [6.043, 8.273, -15.718], [5.82, 2.227, -15.18], [5.822, 5.467, -15.198], [1.028, 9.624, -15.232], [3.27, 11.22, -14.753], [3.263, 8.029, -14.746], [0.718, 0.327, -14.48], [0.726, 7.39, -14.454], [0.278, 3.844, -14.341], [3.41, 3.844, -14.232], [1.969, 2.072, -13.387], [1.964, 5.62, -13.378], [5.872, 0.197, -13.242], [5.875, 7.506, -13.253], [7.137, 9.626, -13.165], [4.42, 9.623, -13.013], [5.744, 3.853, -13.025], [4.222, 1.809, -12.512], [4.219, 5.896, -12.516], [7.397, 1.946, -12.431], [7.388, 5.748, -12.431], [0.759, 7.865, -11.974], [0.765, 11.371, -11.987], [3.193, 11.326, -11.78], [3.189, 7.916, -11.781], [3.208, 3.852, -11.518], [0.788, 3.85, -11.392], [0.012, 9.621, -10.48], [3.855, 9.621, -10.266], [3.889, 1.966, -10.166], [3.892, 5.738, -10.17], [7.645, 2.022, -10.107], [7.646, 5.68, -10.108], [5.828, 9.62, -8.991], [1.884, 9.623, -8.943], [1.934, 5.821, -8.861], [1.931, 1.884, -8.857], [5.755, 5.736, -8.754], [5.753, 1.964, -8.754], [1.934, 3.854, -7.515], [1.917, 7.738, -7.508], [5.784, 11.504, -7.515], [1.918, 11.506, -7.507], [5.783, 7.735, -7.515], [5.757, 3.85, -7.37], [3.848, -0.018, -6.143], [3.81, 3.847, -6.092], [3.848, 7.712, -6.144], [0.005, -0.008, -6.131], [0.033, 3.847, -6.108], [0.005, 7.702, -6.131], [3.846, 1.923, -4.76], [3.846, 5.77, -4.76], [3.846, 9.616, -4.76], [0.0, 1.923, -4.76], [0.0, 5.77, -4.76], [0.0, 9.616, -4.76], [5.77, 9.616, -3.4], [5.77, 1.923, -3.4], [5.77, 5.77, -3.4], [1.923, 9.616, -3.4], [1.923, 1.923, -3.4], [1.923, 5.77, -3.4], [5.77, 11.539, -2.04], [5.77, 3.846, -2.04], [5.77, 7.693, -2.04], [1.923, 11.539, -2.04], [1.923, 3.846, -2.04], [1.923, 7.693, -2.04], [0.0, 7.693, -0.68], [0.0, 0.0, -0.68], [0.0, 3.846, -0.68], [3.846, 7.693, -0.68], [3.846, 0.0, -0.68], [3.846, 3.846, -0.68], [0.0, 9.616, 0.68], [0.0, 1.923, 0.68], [0.0, 5.77, 0.68], [3.846, 9.616, 0.68], [3.846, 1.923, 0.68], [3.846, 5.77, 0.68], [1.923, 5.77, 2.04], [1.923, 9.616, 2.04], [1.923, 1.923, 2.04], [5.77, 5.77, 2.04], [5.77, 9.616, 2.04], [5.77, 1.923, 2.04], [1.923, 7.693, 3.4], [1.923, 11.539, 3.4], [1.923, 3.846, 3.4], [5.77, 7.693, 3.4], [5.77, 11.539, 3.4], [5.77, 3.846, 3.4], [3.846, 3.846, 4.76], [3.846, 7.693, 4.76], [3.846, 0.0, 4.76], [0.0, 3.846, 4.76], [0.0, 7.693, 4.76], [0.0, 0.0, 4.76], [3.868, 5.796, 6.094], [3.829, 9.626, 6.154], [3.85, 1.893, 6.132], [7.689, 5.791, 6.109], [7.672, 9.616, 6.14], [7.691, 1.889, 6.127], [1.943, 5.798, 7.418], [5.77, 5.879, 7.473], [1.919, 1.786, 7.487], [5.775, 1.878, 7.51], [1.887, 9.584, 7.52], [5.759, 9.636, 7.534], [1.974, 3.806, 8.622], [5.798, 3.902, 8.697], [1.914, 7.659, 8.872], [5.762, 11.516, 8.971], [5.709, 7.756, 8.955], [1.886, 11.442, 8.981], [0.081, 4.028, 9.919], [3.862, 3.787, 9.966], [7.676, 7.879, 10.269], [3.831, 11.202, 10.347], [3.748, 7.782, 10.371], [7.633, 0.079, 10.458], [4.039, 1.895, 11.321], [0.304, 2.255, 11.342], [0.577, 5.759, 11.368], [3.945, 5.587, 11.4], [1.039, 9.302, 11.956], [3.523, 9.518, 12.057], [2.084, 0.366, 12.321], [5.875, 9.316, 12.319], [2.294, 7.039, 12.557], [5.964, 1.538, 12.598], [5.956, 5.441, 12.661], [2.184, 3.25, 12.773], [7.295, 7.498, 12.787], [7.308, 11.096, 12.867], [0.491, 4.931, 13.63], [0.217, 2.209, 13.768], [3.769, 4.922, 13.75], [3.922, 1.965, 13.799], [4.023, 7.752, 13.982], [3.971, 10.996, 13.996], [1.738, 9.341, 14.66], [5.908, 3.666, 14.971], [6.107, 9.293, 14.943], [6.095, 6.507, 15.025], [6.085, 0.624, 15.166], [1.821, 0.544, 15.134], [1.873, 6.566, 15.252], [2.09, 3.481, 15.426], [3.97, 7.92, 16.407], [3.946, 10.742, 16.437], [4.034, 5.05, 16.537], [4.026, 2.079, 16.56], [0.057, 5.008, 16.592], [0.051, 2.157, 16.631], [0.058, 7.928, 16.672], [0.099, 10.72, 16.643], [5.83, 3.489, 18.05], [2.074, 3.661, 18.099], [5.825, 6.442, 17.97], [2.05, 6.49, 18.07], [5.812, 9.442, 17.948], [2.089, 9.271, 17.822], [5.847, 0.685, 18.096], [2.061, 0.698, 17.915], [0.208, 2.118, 19.485], [3.846, 2.103, 19.497], [0.026, 5.021, 19.457], [4.029, 5.042, 19.469], [-0.119, 7.903, 19.502], [4.08, 7.914, 19.344], [0.135, 10.756, 19.444], [3.892, 10.752, 19.411], [5.895, 3.436, 20.815], [2.037, 3.676, 20.919], [5.949, 6.352, 21.14], [1.963, 6.5, 20.785], [5.93, 9.48, 21.104], [1.956, 9.195, 20.748], [5.892, 0.71, 20.797], [2.018, 0.607, 20.915]]}, "structure_relaxed_in_r2scan": {"lattice_angstrom": [[7.693, 0.0, 0.0], [0.0, 11.539, 0.0], [-3.828, -1.76, 39.362]], "species": ["Ir", "Ir", "Ir", "Ir", "Ir", "Ir", "Ir", "Ir", "Nb", "Nb", "Nb", "Nb", "Nb", "Nb", "Si", "Nb", "Nb", "Ir", "Ir", "Ir", "Ir", "Si", "Si", "Si", "Si", "Ir", "Ir", "Si", "Ir", "Ir", "Ir", "Ir", "Si", "Si", "Si", "Si", "Si", "Si", "Si", "Si", "Si", "Si", "Si", "Si", "Si", "Si", "Si", "Si", "Si", "Si", "Si", "Si", "Si", "Si", "Si", "Si", "Si", "Si", "Si", "Si", "Si", "Si", "Si", "Si", "Si", "Si", "Si", "Si", "Si", "Si", "Si", "Si", "Si", "Si", "Si", "Si", "Si", "Si", "Si", "Si", "Si", "Si", "Si", "Si", "Si", "Si", "Si", "Si", "Si", "Si", "Si", "Si", "Si", "Si", "Si", "Si", "Si", "Si", "Si", "Si", "Si", "Si", "Si", "Si", "Si", "Si", "Si", "Si", "Si", "Si", "Si", "Si", "Si", "Si", "Si", "Si", "Si", "Si", "Si", "Si", "Si", "Si", "Si", "Si", "Si", "Si", "Si", "Si", "Si", "Si", "Si", "Si", "Si", "Si", "Si", "Si", "Si", "Si", "Si", "Ir", "Nb", "Si", "Ir", "Si", "Si", "Si", "Ir", "Ir", "Ir", "Ir", "Ir", "Ir", "Si", "Si", "Nb", "Nb", "Nb", "Nb", "Nb", "Nb", "Nb", "Nb", "Ir", "Ir", "Ir", "Ir", "Ir", "Ir", "Ir", "Ir", "Nb", "Nb", "Nb", "Nb", "Nb", "Nb", "Nb", "Nb", "Ir", "Ir", "Ir", "Ir", "Ir", "Ir", "Ir", "Ir", "Nb", "Nb", "Nb", "Nb", "Nb", "Nb", "Nb", "Nb"], "cartesian_positions_angstrom": [[0.044, 9.626, -17.266], [7.581, 0.942, -17.13], [7.62, 6.76, -17.104], [7.493, 3.847, -16.997], [3.955, 0.939, -17.004], [3.932, 6.76, -16.983], [4.099, 3.862, -16.964], [3.792, 9.64, -16.858], [1.901, 2.284, -15.973], [1.886, 5.392, -15.951], [6.008, 10.916, -15.597], [5.985, 8.296, -15.613], [5.702, 2.211, -15.112], [5.737, 5.494, -15.131], [0.99, 9.632, -15.039], [3.265, 11.263, -14.711], [3.251, 7.975, -14.706], [0.655, 0.402, -14.472], [0.675, 7.324, -14.45], [0.087, 3.828, -14.37], [3.439, 3.838, -14.319], [1.934, 2.139, -13.371], [1.93, 5.554, -13.365], [5.778, 0.151, -13.113], [5.783, 7.543, -13.118], [7.141, 9.625, -13.052], [4.352, 9.613, -12.865], [5.716, 3.85, -12.886], [4.174, 1.892, -12.536], [4.169, 5.8, -12.539], [7.39, 1.968, -12.418], [7.388, 5.716, -12.429], [0.75, 7.841, -11.943], [0.749, 11.39, -11.943], [3.144, 11.408, -11.725], [3.146, 7.823, -11.715], [3.174, 3.846, -11.382], [0.762, 3.843, -11.302], [0.008, 9.613, -10.436], [3.917, 9.617, -10.313], [3.858, 1.804, -10.165], [3.859, 5.891, -10.168], [7.63, 1.914, -10.098], [7.631, 5.771, -10.106], [5.834, 9.617, -8.95], [1.925, 9.618, -8.984], [1.913, 5.817, -8.854], [1.913, 1.876, -8.851], [5.731, 5.782, -8.77], [5.73, 1.912, -8.766], [1.915, 3.848, -7.517], [1.928, 7.745, -7.517], [5.784, 11.493, -7.486], [1.928, 11.488, -7.514], [5.784, 7.74, -7.489], [5.736, 3.848, -7.43], [3.846, -0.02, -6.135], [3.807, 3.847, -6.107], [3.846, 7.712, -6.136], [0.015, -0.013, -6.13], [0.006, 3.847, -6.125], [0.016, 7.706, -6.131], [3.846, 1.923, -4.76], [3.846, 5.77, -4.76], [3.846, 9.616, -4.76], [0.0, 1.923, -4.76], [0.0, 5.77, -4.76], [0.0, 9.616, -4.76], [5.77, 9.616, -3.4], [5.77, 1.923, -3.4], [5.77, 5.77, -3.4], [1.923, 9.616, -3.4], [1.923, 1.923, -3.4], [1.923, 5.77, -3.4], [5.77, 11.539, -2.04], [5.77, 3.846, -2.04], [5.77, 7.693, -2.04], [1.923, 11.539, -2.04], [1.923, 3.846, -2.04], [1.923, 7.693, -2.04], [0.0, 7.693, -0.68], [0.0, 0.0, -0.68], [0.0, 3.846, -0.68], [3.846, 7.693, -0.68], [3.846, 0.0, -0.68], [3.846, 3.846, -0.68], [0.0, 9.616, 0.68], [0.0, 1.923, 0.68], [0.0, 5.77, 0.68], [3.846, 9.616, 0.68], [3.846, 1.923, 0.68], [3.846, 5.77, 0.68], [1.923, 5.77, 2.04], [1.923, 9.616, 2.04], [1.923, 1.923, 2.04], [5.77, 5.77, 2.04], [5.77, 9.616, 2.04], [5.77, 1.923, 2.04], [1.923, 7.693, 3.4], [1.923, 11.539, 3.4], [1.923, 3.846, 3.4], [5.77, 7.693, 3.4], [5.77, 11.539, 3.4], [5.77, 3.846, 3.4], [3.846, 3.846, 4.76], [3.846, 7.693, 4.76], [3.846, 0.0, 4.76], [0.0, 3.846, 4.76], [0.0, 7.693, 4.76], [0.0, 0.0, 4.76], [3.876, 5.795, 6.096], [3.827, 9.628, 6.152], [3.85, 1.893, 6.135], [7.693, 5.792, 6.11], [7.674, 9.616, 6.136], [7.69, 1.89, 6.129], [1.952, 5.804, 7.414], [5.777, 5.879, 7.482], [1.918, 1.792, 7.486], [5.775, 1.882, 7.516], [1.884, 9.589, 7.518], [5.758, 9.635, 7.528], [1.999, 3.814, 8.619], [5.814, 3.903, 8.714], [1.92, 7.663, 8.864], [5.75, 11.515, 8.977], [5.718, 7.765, 8.955], [1.864, 11.449, 8.978], [0.113, 4.019, 9.937], [3.876, 3.822, 9.992], [7.701, 7.847, 10.281], [3.804, 11.224, 10.345], [3.752, 7.806, 10.357], [7.611, 0.071, 10.484], [3.962, 1.925, 11.343], [0.296, 2.261, 11.39], [0.462, 5.744, 11.44], [3.848, 5.635, 11.422], [1.025, 9.313, 11.924], [3.492, 9.532, 12.056], [2.03, 0.358, 12.298], [5.79, 9.357, 12.373], [2.18, 7.053, 12.572], [5.916, 1.505, 12.585], [5.889, 5.568, 12.651], [2.115, 3.34, 12.793], [7.237, 7.602, 12.858], [7.261, 11.089, 12.882], [0.303, 4.922, 13.708], [0.144, 2.195, 13.787], [3.776, 4.978, 13.78], [3.871, 1.973, 13.786], [3.915, 7.64, 14.058], [3.867, 11.024, 14.037], [1.667, 9.298, 14.738], [5.806, 3.643, 14.976], [5.93, 9.304, 14.978], [6.031, 6.493, 15.092], [5.993, 0.638, 15.184], [1.721, 0.535, 15.133], [1.745, 6.539, 15.242], [2.017, 3.509, 15.388], [3.82, 7.907, 16.454], [3.814, 10.73, 16.464], [3.922, 5.038, 16.563], [3.934, 2.063, 16.558], [-0.022, 4.975, 16.632], [-0.019, 2.145, 16.651], [-0.007, 7.909, 16.677], [-0.006, 10.711, 16.613], [5.746, 3.474, 18.071], [1.984, 3.634, 18.044], [5.74, 6.431, 17.996], [1.946, 6.47, 18.094], [5.717, 9.387, 17.891], [1.969, 9.272, 17.886], [5.751, 0.643, 18.094], [1.959, 0.662, 17.888], [0.118, 2.102, 19.464], [3.747, 2.084, 19.468], [-0.03, 4.993, 19.457], [3.914, 5.02, 19.455], [-0.162, 7.878, 19.51], [3.938, 7.884, 19.36], [0.057, 10.745, 19.419], [3.818, 10.73, 19.392], [5.801, 3.431, 20.808], [1.948, 3.657, 20.905], [5.858, 6.341, 21.112], [1.895, 6.501, 20.824], [5.824, 9.464, 20.989], [1.892, 9.174, 20.798], [5.797, 0.691, 20.779], [1.937, 0.56, 20.912]]}}, {"contact_face": "(001)", "contact_strains_percent": [0.2, 0.2], "area_angstrom2": 74.0, "formula": "Ir38Nb27Si82", "electron_barrier_eV": 0.58, "hole_barrier_eV": 0.54, "interface_energy_J_per_m2": 0.25, "rough_electron_barriers_at_the_semiconductors_upper_and_lower_faces_from_the_field_in_its_middle_eV": [0.5, 0.66], "depth_of_the_deepest_atom_whose_bonding_differs_from_the_bulks_angstrom": 5.3, "k_mesh": [4, 4, 1], "largest_force_eV_per_angstrom": 0.048, "relaxation_settled": true, "thickest_mixed_layer_angstrom": 1.0, "contact_atoms": 65, "contact_atoms_over_3.6_angstrom_from_the_semiconductors": 31, "structure_from_the_learned_potential": {"lattice_angstrom": [[3.846, 7.693, 0.0], [-7.693, 3.846, 0.0], [-3.159, -2.114, 35.221]], "species": ["Nb", "Nb", "Nb", "Nb", "Nb", "Nb", "Nb", "Nb", "Nb", "Ir", "Ir", "Ir", "Ir", "Ir", "Ir", "Ir", "Ir", "Ir", "Si", "Si", "Si", "Si", "Si", "Si", "Si", "Ir", "Si", "Si", "Si", "Si", "Si", "Si", "Si", "Si", "Si", "Si", "Si", "Si", "Si", "Si", "Si", "Si", "Si", "Si", "Si", "Si", "Si", "Si", "Si", "Si", "Si", "Si", "Si", "Si", "Si", "Si", "Si", "Si", "Si", "Si", "Si", "Si", "Si", "Si", "Si", "Si", "Si", "Si", "Si", "Si", "Si", "Si", "Si", "Si", "Si", "Si", "Si", "Si", "Si", "Si", "Si", "Si", "Si", "Si", "Si", "Si", "Si", "Si", "Si", "Si", "Si", "Si", "Si", "Ir", "Si", "Si", "Si", "Si", "Si", "Si", "Si", "Si", "Ir", "Ir", "Ir", "Ir", "Ir", "Ir", "Ir", "Ir", "Ir", "Nb", "Nb", "Nb", "Nb", "Nb", "Nb", "Nb", "Nb", "Nb", "Ir", "Ir", "Ir", "Ir", "Ir", "Ir", "Ir", "Ir", "Ir", "Nb", "Nb", "Nb", "Nb", "Nb", "Nb", "Nb", "Nb", "Nb", "Ir", "Ir", "Ir", "Ir", "Ir", "Ir", "Ir", "Ir", "Ir"], "cartesian_positions_angstrom": [[-3.321, 6.344, -14.537], [1.71, 3.855, -14.515], [-0.81, 5.046, -14.501], [-2.086, 8.964, -14.501], [-4.643, 3.694, -14.469], [3.031, 6.373, -14.463], [0.396, 1.21, -14.448], [-2.111, 2.51, -14.414], [0.46, 7.663, -14.373], [-5.286, 5.716, -12.721], [-1.513, 6.978, -12.552], [-4.011, 8.282, -12.545], [1.071, 5.707, -12.43], [-2.697, 4.451, -12.415], [2.432, 8.264, -12.404], [-0.189, 9.53, -12.303], [-2.725, 10.836, -12.276], [-0.14, 3.178, -12.304], [1.905, 3.719, -11.18], [-2.035, 2.435, -11.089], [2.901, 6.346, -11.071], [-2.184, 8.701, -11.081], [-4.585, 4.063, -11.038], [-0.869, 5.308, -11.004], [0.542, 1.261, -10.976], [-3.845, 6.257, -10.455], [-4.32, 2.154, -9.772], [-5.662, 5.722, -9.008], [-2.083, 5.75, -8.939], [2.757, 5.793, -8.764], [-2.211, 1.99, -8.77], [-2.508, 9.485, -8.564], [-5.753, 7.668, -7.605], [1.994, 7.689, -7.542], [-5.782, 3.866, -7.488], [-1.962, 3.903, -7.469], [-1.905, 7.566, -7.419], [0.056, 7.675, -6.14], [-3.866, 3.849, -6.108], [-3.871, 7.641, -6.122], [-7.682, 3.89, -6.108], [0.017, 3.869, -6.171], [0.0, 9.616, -4.76], [-3.846, 5.77, -4.76], [-3.846, 9.616, -4.76], [0.0, 1.923, -4.76], [0.0, 5.77, -4.76], [1.923, 5.77, -3.4], [-1.923, 1.923, -3.4], [-1.923, 5.77, -3.4], [-1.923, 9.616, -3.4], [-5.77, 5.77, -3.4], [1.923, 7.693, -2.04], [-1.923, 3.846, -2.04], [-1.923, 7.693, -2.04], [-5.77, 3.846, -2.04], [-5.77, 7.693, -2.04], [-3.846, 7.693, -0.68], [-7.693, 3.846, -0.68], [0.0, 3.846, -0.68], [0.0, 7.693, -0.68], [-3.846, 3.846, -0.68], [-3.846, 9.616, 0.68], [0.0, 1.923, 0.68], [0.0, 5.77, 0.68], [0.0, 9.616, 0.68], [-3.846, 5.77, 0.68], [-1.923, 5.77, 2.04], [-1.923, 9.616, 2.04], [-5.77, 5.77, 2.04], [1.923, 5.77, 2.04], [-1.923, 1.923, 2.04], [-1.923, 7.693, 3.4], [-5.77, 3.846, 3.4], [-5.77, 7.693, 3.4], [1.923, 7.693, 3.4], [-1.923, 3.846, 3.4], [0.0, 3.846, 4.76], [0.0, 7.693, 4.76], [-3.846, 3.846, 4.76], [-3.846, 7.693, 4.76], [-3.846, 11.539, 4.76], [-1.846, 3.65, 8.218], [0.028, 5.82, 6.168], [0.018, 9.582, 6.075], [-3.974, 5.747, 6.079], [-3.815, 9.637, 6.256], [0.087, 1.934, 6.081], [-1.83, 1.411, 7.27], [1.897, 6.644, 7.427], [-5.803, 5.659, 7.583], [-2.053, 5.781, 7.326], [-1.555, 9.576, 7.781], [-3.752, 9.789, 8.652], [-6.55, 4.136, 9.386], [-5.243, 6.913, 9.523], [-0.043, 4.222, 9.609], [-4.056, 2.946, 9.543], [1.253, 6.751, 9.666], [-1.484, 8.149, 9.624], [-2.679, 5.67, 9.62], [-1.393, 1.551, 9.659], [0.529, 2.272, 10.92], [-4.635, 4.892, 10.859], [-3.356, 7.499, 10.955], [1.828, 4.867, 10.987], [-2.062, 3.607, 10.856], [3.103, 7.4, 11.039], [-0.749, 6.187, 10.949], [0.498, 8.73, 10.934], [-2.102, 10.022, 11.072], [-0.126, 4.235, 12.989], [-2.712, 5.541, 12.99], [-5.264, 6.785, 13.049], [-3.996, 9.345, 13.076], [-1.408, 1.687, 13.026], [-3.968, 2.977, 13.011], [-6.524, 4.257, 13.077], [1.165, 6.81, 13.069], [-1.422, 8.096, 13.062], [0.502, 2.325, 14.951], [-4.613, 4.886, 14.952], [-2.051, 3.613, 14.931], [3.076, 7.455, 14.963], [-2.05, 10.02, 14.962], [0.515, 8.743, 14.938], [1.781, 4.878, 14.956], [-3.339, 7.442, 14.966], [-0.777, 6.16, 14.934], [-6.544, 4.246, 16.912], [-3.971, 2.959, 16.887], [-1.42, 1.68, 16.902], [-3.985, 9.372, 16.895], [-1.401, 8.084, 16.883], [1.146, 6.811, 16.899], [-5.268, 6.807, 16.896], [-2.691, 5.524, 16.883], [-0.135, 4.25, 16.891], [0.505, 2.329, 18.829], [-4.598, 4.893, 18.828], [-2.06, 3.63, 18.83], [3.068, 7.438, 18.852], [-2.053, 9.994, 18.822], [0.503, 8.718, 18.838], [1.789, 4.899, 18.838], [-3.324, 7.44, 18.817], [-0.79, 6.171, 18.84]]}, "structure_relaxed_in_r2scan": {"lattice_angstrom": [[3.846, 7.693, 0.0], [-7.693, 3.846, 0.0], [-3.16, -2.14, 35.129]], "species": ["Nb", "Nb", "Nb", "Nb", "Nb", "Nb", "Nb", "Nb", "Nb", "Ir", "Ir", "Ir", "Ir", "Ir", "Ir", "Ir", "Ir", "Ir", "Si", "Si", "Si", "Si", "Si", "Si", "Si", "Ir", "Si", "Si", "Si", "Si", "Si", "Si", "Si", "Si", "Si", "Si", "Si", "Si", "Si", "Si", "Si", "Si", "Si", "Si", "Si", "Si", "Si", "Si", "Si", "Si", "Si", "Si", "Si", "Si", "Si", "Si", "Si", "Si", "Si", "Si", "Si", "Si", "Si", "Si", "Si", "Si", "Si", "Si", "Si", "Si", "Si", "Si", "Si", "Si", "Si", "Si", "Si", "Si", "Si", "Si", "Si", "Si", "Si", "Si", "Si", "Si", "Si", "Si", "Si", "Si", "Si", "Si", "Si", "Ir", "Si", "Si", "Si", "Si", "Si", "Si", "Si", "Si", "Ir", "Ir", "Ir", "Ir", "Ir", "Ir", "Ir", "Ir", "Ir", "Nb", "Nb", "Nb", "Nb", "Nb", "Nb", "Nb", "Nb", "Nb", "Ir", "Ir", "Ir", "Ir", "Ir", "Ir", "Ir", "Ir", "Ir", "Nb", "Nb", "Nb", "Nb", "Nb", "Nb", "Nb", "Nb", "Nb", "Ir", "Ir", "Ir", "Ir", "Ir", "Ir", "Ir", "Ir", "Ir"], "cartesian_positions_angstrom": [[-3.327, 6.359, -14.493], [1.734, 3.851, -14.489], [-0.81, 5.06, -14.485], [-2.08, 8.964, -14.466], [-4.633, 3.703, -14.41], [3.048, 6.358, -14.443], [0.402, 1.214, -14.426], [-2.105, 2.527, -14.36], [0.491, 7.676, -14.357], [-5.294, 5.712, -12.685], [-1.474, 6.98, -12.571], [-4.002, 8.296, -12.496], [1.074, 5.709, -12.407], [-2.685, 4.454, -12.337], [2.444, 8.266, -12.386], [-0.193, 9.543, -12.296], [-2.727, 10.849, -12.223], [-0.14, 3.185, -12.267], [1.882, 3.745, -11.2], [-2.039, 2.423, -11.082], [2.896, 6.348, -11.061], [-2.147, 8.694, -11.104], [-4.601, 4.04, -11.007], [-0.843, 5.337, -10.98], [0.528, 1.279, -10.932], [-3.934, 6.239, -10.368], [-4.332, 2.151, -9.742], [-5.733, 5.69, -8.957], [-2.092, 5.74, -8.942], [2.774, 5.78, -8.769], [-2.219, 1.974, -8.762], [-2.515, 9.489, -8.529], [-5.757, 7.664, -7.603], [1.999, 7.667, -7.545], [-5.791, 3.847, -7.457], [-1.959, 3.9, -7.478], [-1.894, 7.551, -7.425], [0.059, 7.674, -6.136], [-3.858, 3.845, -6.106], [-3.864, 7.636, -6.126], [-7.691, 3.891, -6.093], [0.013, 3.873, -6.166], [0.0, 9.616, -4.76], [-3.846, 5.77, -4.76], [-3.846, 9.616, -4.76], [0.0, 1.923, -4.76], [0.0, 5.77, -4.76], [1.923, 5.77, -3.4], [-1.923, 1.923, -3.4], [-1.923, 5.77, -3.4], [-1.923, 9.616, -3.4], [-5.77, 5.77, -3.4], [1.923, 7.693, -2.04], [-1.923, 3.846, -2.04], [-1.923, 7.693, -2.04], [-5.77, 3.846, -2.04], [-5.77, 7.693, -2.04], [-3.846, 7.693, -0.68], [-7.693, 3.846, -0.68], [0.0, 3.846, -0.68], [0.0, 7.693, -0.68], [-3.846, 3.846, -0.68], [-3.846, 9.616, 0.68], [0.0, 1.923, 0.68], [0.0, 5.77, 0.68], [0.0, 9.616, 0.68], [-3.846, 5.77, 0.68], [-1.923, 5.77, 2.04], [-1.923, 9.616, 2.04], [-5.77, 5.77, 2.04], [1.923, 5.77, 2.04], [-1.923, 1.923, 2.04], [-1.923, 7.693, 3.4], [-5.77, 3.846, 3.4], [-5.77, 7.693, 3.4], [1.923, 7.693, 3.4], [-1.923, 3.846, 3.4], [0.0, 3.846, 4.76], [0.0, 7.693, 4.76], [-3.846, 3.846, 4.76], [-3.846, 7.693, 4.76], [-3.846, 11.539, 4.76], [-1.851, 3.676, 8.203], [0.032, 5.81, 6.178], [0.02, 9.583, 6.079], [-3.947, 5.75, 6.079], [-3.774, 9.65, 6.249], [0.06, 1.94, 6.078], [-1.843, 1.422, 7.299], [1.908, 6.668, 7.407], [-5.796, 5.711, 7.541], [-2.039, 5.858, 7.359], [-1.6, 9.479, 7.752], [-3.726, 9.906, 8.66], [-6.512, 4.222, 9.328], [-5.237, 6.885, 9.524], [-0.027, 4.203, 9.602], [-4.043, 2.918, 9.51], [1.275, 6.72, 9.656], [-1.478, 8.095, 9.607], [-2.68, 5.675, 9.619], [-1.375, 1.523, 9.666], [0.534, 2.24, 10.895], [-4.623, 4.869, 10.823], [-3.347, 7.475, 10.964], [1.825, 4.832, 10.982], [-2.052, 3.592, 10.847], [3.117, 7.373, 11.05], [-0.73, 6.162, 10.925], [0.502, 8.708, 10.898], [-2.096, 10.008, 11.03], [-0.117, 4.215, 12.965], [-2.696, 5.517, 12.962], [-5.264, 6.765, 13.036], [-3.968, 9.351, 13.052], [-1.402, 1.656, 12.99], [-3.977, 2.946, 12.955], [-6.518, 4.227, 13.033], [1.181, 6.794, 13.031], [-1.407, 8.087, 13.013], [0.511, 2.3, 14.9], [-4.598, 4.858, 14.884], [-2.045, 3.585, 14.873], [3.079, 7.432, 14.921], [-2.036, 9.996, 14.91], [0.524, 8.722, 14.884], [1.793, 4.858, 14.899], [-3.321, 7.422, 14.899], [-0.768, 6.14, 14.879], [-6.531, 4.219, 16.871], [-3.962, 2.944, 16.855], [-1.414, 1.66, 16.856], [-3.973, 9.348, 16.848], [-1.399, 8.064, 16.838], [1.155, 6.79, 16.856], [-5.242, 6.785, 16.84], [-2.681, 5.503, 16.829], [-0.129, 4.232, 16.851], [0.524, 2.31, 18.778], [-4.595, 4.874, 18.79], [-2.052, 3.602, 18.792], [3.074, 7.422, 18.809], [-2.045, 9.973, 18.8], [0.505, 8.697, 18.808], [1.804, 4.87, 18.809], [-3.315, 7.42, 18.795], [-0.777, 6.152, 18.797]]}}], "notes_on_the_results": {"notes": ["the chemical potentials given are in the middle of the range that the two crystals allow; the search could add or remove atoms at those, as if from a reservoir, and the interface energy includes what that gained; had the two crystals been their only source, with pure elements left over, the same cells would give about 0.9 J/m², or less if those elements reacted in turn", "at electron barriers under 0.11 eV the Fermi level is inside r²SCAN's own conduction band, whose electrons may hold the barrier up", "in 2 of its 3 cells the two crystals have mixed, so the interface isn't abrupt: the barrier there is that of the mixed layer found, and not of the contact's own crystal and face, and the interface energy includes the heat of that reaction, as far as this thin cell and short search let it go"]}, "run_times": ["structure search with the learned potential PET-MAD, 7 runs (91 to 194 atoms): 477 to 958 s each on 16 vCPUs (AMD EPYC, Intel Xeon).", "r²SCAN relaxation in our DFT code, 3 runs (124 to 194 atoms): 126 to 648 s each on 16 vCPUs (AMD EPYC, Intel Xeon).", "r²SCAN single point in our DFT code (124 atoms): 330 s on 16 vCPUs (AMD EPYC).", "r²SCAN single point in our DFT code, 2 runs (147 to 194 atoms): 167 to 212 s each on 16 vCPUs (AMD EPYC)."]}